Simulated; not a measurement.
{"what": "Modifying a surface, as before an etch: O replaced by 2 Br, on bare monoclinic WO₃(001)", "coverage": "2 exchanges in the cell, which is 1.8 per nm², or 1 for each (1×1) cell of the unreconstructed face", "series": "The coverage changes, through 1, 2, 3, 4 and 6 in the cell.", "method": "Plane-wave PAW DFT in our DFT code, with a smooth cutoff centred on 570 eV, a Γ-centred 2×2 mesh, a dipole correction, and Gaussian smearing of 0.02 eV, extrapolated to zero. Slabs and gases were relaxed in r²SCAN+rVV10. RPBE, rev-vdW-DF2 and HSE06 are single points on the r²SCAN+rVV10 structures and lattice, and of those only rev-vdW-DF2 has dispersion. The cell keeps the untreated lattice, so a modified layer can be strained. Energies have no zero-point, thermal or spin–orbit terms, and none is a barrier. Each slab's energy had a search for lower electronic states, spin-polarised ones included (a lighter one in HSE06). Each gas is the lowest of a few shapes, in each functional's own lowest spin, which needn't be the measured ground state.", "starting_surface": "W₃₂O₉₆, over 108.5 Å². The slab was cut from the bulk crystal, with 4 layers of octahedra, of which the lowest 2 are held. Half of the outer W keep their upright O. Its back is bare and relaxed. The crystal's relaxed lattice is up to 2.5% from the measured one (Acta Cryst. B 25, 1420), and the slab's W planes lie 3 to 4% further apart than in that relaxed crystal.", "search": "Basin hopping with short anneals, on the learned potentials PET-MAD-XS and PET-MAD-S (1.6), which have no spin, tried 5,661 structures, with the added atoms on the surface, in its bonds and beneath it. The lowest structures with other added elements were also tried here, first on a learned potential. The surface's own atoms could move, but none was added or lost beyond the exchange, which fixes only the net composition. A structure didn't count if a molecule had come off, if two like added atoms had bonded, if one lay among the held atoms, or if it stood over 6 Å above the starting top. DFT calculated 16 of them and relaxed 12, with PET-MAD-S choosing the optimiser's steps. The lowest in this cell needn't be the real surface's form, nor one that it can reach.", "known_errors": "This surface's values haven't been checked against measurements. On elemental metals, r²SCAN+rVV10 overbound 14 measured adatoms by a mean 12% of their bonds (0.41 eV), and RPBE erred by 5%. Against nine measured enthalpies of reactions among main-group gases, the bare electronic energies were off by a mean 2% (0.16 eV) in r²SCAN+rVV10, 8% in RPBE, 5% in rev-vdW-DF2 and 2% in HSE06. Against four of tungsten's fluorides, which also lack spin–orbit coupling, r²SCAN+rVV10 overbound by a mean 7% (0.9 eV). Removal energies haven't been checked against measurements, and aren't etch rates. They can jump by several eV between coverages, with how well the hole heals. Of about 1,600 whose remaining atoms another calculation also reached, a fifth were over 10% lower with the rest in its lowest known form. RPBE's removal energies can be far below the others'. In one test each on Si, TiN and HfO₂, relaxing the slabs in RPBE at its own volume raised them by 1, 5 and 19% (up to 0.65 eV), which closed under a fifth of that difference. A second search, twice as hard and from another seed, ended over 0.05 eV a cell above or below the first in 3 of 78 plain overlayers, and in 33 of 76 rebuilt layers. Those 33 differed by a median 3% of the mean reaction energy (0.04 eV), and four by over 10%. On the same structures and one k-point, VASP differed from our DFT code by a mean 0.7% in both 173 reaction energies (0.01 eV) and 100 removal energies (0.03 eV).", "lowest_structure_in_r²SCAN+rVV10": "The added atoms lie on the surface, and break none of its back bonds.", "reaction_energies_eV (negative is downhill)": [{"reaction": "O(surface) + 2 HBr(g) → 2 Br(surface) + H₂O(g)", "mean_from_the_starting_surface": {"r²SCAN+rVV10": -0.77, "RPBE": 0.33, "rev-vdW-DF2": -0.62, "HSE06": -0.18}, "methods_on_its_sign": "they disagree, though the two with dispersion agree", "mean_from_1_to_2_in_the_cell": {"r²SCAN+rVV10": -0.98, "RPBE": 0.14, "rev-vdW-DF2": -0.84, "HSE06": -0.41}}, {"reaction": "O(surface) + Br₂(g) → 2 Br(surface) + 1/2 O₂(g)", "mean_from_the_starting_surface": {"r²SCAN+rVV10": 0.67, "RPBE": 1.74, "rev-vdW-DF2": 0.92, "HSE06": 1.35}, "methods_on_its_sign": "they agree"}], "taking_off_an_atom": {"about": "The energy to take one atom of the surface into the gas, alone or with ligands from within 5 Å. PET-MAD-S ranked up to 12 unlike atoms that have enough within that reach, mostly with only their own and the nearest others, and DFT relaxed what the easiest of those left behind. That had no further search, so each value is an upper bound on its reaction's energy in this cell. A lone atom was taken from a modified site. Bonds and moves are net changes, since a like atom can drop into the hole. Only these products were tried.", "from_this_surface": [{"leaves_as": "WO₂Br₂(g)", "its_unpaired_electrons_in_r²SCAN+rVV10": 0, "energy_eV": {"r²SCAN+rVV10": 3.7, "RPBE": 0.44, "rev-vdW-DF2": 3.16, "HSE06": 2.05}, "methods_on_the_sign": "they agree", "bonds_cut": {"W–O": 5, "W–Br": 1}, "its_ligands": "It had 3 of its 4 ligands, and took 1 from other atoms.", "atoms_tried": 8, "largest_move_of_the_rest_Å": 1.86}]}, "the_modified_layer": {"about": "All in r²SCAN+rVV10, as means over each group. For the surface's own atoms, two numbers are the values before and after the modification. Bonds are judged by distance. A back bond joins two of the starting surface's atoms, other than H and terminal groups, and counts as broken once it's 25% longer or another atom has gone into it. ICOHP (more negative for a stronger covalent bond, and not a bond energy) and the bond order ICOBI come from our DFT code's own, still provisional projection, and compare only between bonds of the same elements. Bader's charges are left out where their basins are in doubt. Löwdin's depend on the projection, and show only trends.", "added_atoms": [{"atoms": "4 Br, bonded to 1 W", "height_over_those_Å": 2.46, "Bader_charge_e": -0.4, "Löwdin_charge_e": -0.21, "Br–W": {"length_Å": 2.477, "range_Å": [2.39, 2.56], "ICOHP_eV": -4.4, "ICOBI": 0.85}}], "lowest_and_highest_added_atom_over_the_starting_top_Å": [0.19, 0.42], "mean_distance_to_the_nearest_like_added_atom_Å": {"Br": 3.72}, "the_surface's_atoms": [{"atoms": "4 W, bonded to 1 Br of the added atoms", "rise_Å": -0.11, "Bader_charge_e": [3.12, 3.02], "change_of_Löwdin_charge_e": -0.15, "back_bonds_an_atom": {"before": 5.0, "kept": 5.0}, "kept_back_bonds": {"to": "O", "length_Å": [1.929, 1.913], "ICOHP_eV": [-6.62, -6.81], "ICOBI": [0.837, 0.875]}}], "broken_back_bonds_in_the_cell": 0}, "levels_eV": {"about": "The edges are the highest filled and lowest empty levels on the mesh, from the vacuum over the top face. The whole slab's are often states of its untreated back, so the upper half's take only levels with a third or more of their weight above about the starting slab's middle, and can jump by 1 eV or more as a level crosses that share. They are a thin slab's, which may be surface states, and aren't the bulk's ionisation energy or electron affinity.", "edges": {"r²SCAN+rVV10": {"before": {"whole_slab": [-8.25, -6.91], "upper_half": [-8.25, -6.83]}, "after": {"whole_slab": [-7.44, -7.13], "upper_half": [-7.44, -6.49]}}, "HSE06": {"before": {"whole_slab": [-9.0, -6.79], "upper_half": [-9.0, -6.71]}, "after": {"whole_slab": [-7.89, -7.03], "upper_half": [-7.89, -6.37]}}}, "rise_of_the_vacuum_level_over_the_held_atoms'_potential": {"r²SCAN+rVV10": 0.21, "RPBE": 0.19, "rev-vdW-DF2": 0.1, "HSE06": 0.23}}, "other_structures": {"others_that_r²SCAN+rVV10_relaxed_to_within_0.01_to_0.2_eV_a_cell": 3, "some_with_other_sites_or_bonds (which needn't be the next lowest)": [{"r²SCAN+rVV10_energy_above_this_one_eV_a_cell": 0.98, "added_atoms": "4 Br bonded to 1 W. Broken bonds of the surface's own: 1."}]}, "structure": {"about": "Relaxed in r²SCAN+rVV10, in Cartesian Å, and without its 99 deepest atoms.", "cell": [[10.416, 0.0, 0.0], [-0.042, 10.416, 0.0], [0.0, 0.0, 35.0]], "added": ["Br 6.83 3.20 18.26", "Br 6.53 8.62 18.24", "Br 9.55 1.05 18.06", "Br 9.61 6.14 18.03"], "others": ["O 1.57 8.45 17.78", "O 1.37 3.48 17.75", "O 2.82 10.27 16.15", "W 1.78 8.71 16.13", "W 1.76 3.53 16.11", "O 3.23 2.37 16.06", "O 2.78 5.10 16.05", "O 5.31 4.63 15.95", "O 7.94 5.03 15.90", "W 6.98 3.53 15.89", "W 6.95 8.75 15.88", "O 7.89 10.26 15.87", "O 8.36 7.66 15.83", "O 0.17 9.75 15.77", "O 3.23 7.58 15.76", "O 8.36 2.43 15.62", "O 5.29 9.83 15.55", "W 9.67 0.86 15.51", "O 5.74 7.20 15.50", "O 5.71 2.02 15.49", "O 0.65 2.01 15.49", "O 0.20 4.56 15.49", "W 9.64 6.10 15.48", "O 0.62 7.23 15.46", "W 4.32 6.05 15.37", "W 4.27 0.90 15.36", "O 6.81 3.83 13.86"]}, "beyond_DFT": {"method": "The RPA is exact exchange and the random-phase approximation's correlation on PBEsol's orbitals, in our DFT code, as single points without spin on the r²SCAN+rVV10 structures, and rSE adds renormalised single excitations. The slabs have one shifted k-point, or 2×2 where that needed a large correction, and 10 Å or more of vacuum, and the response a cutoff of 200 eV, with our DFT code's own corrections for the mesh and that cutoff. A 2×2 mesh moved three such energies by at most 2%, and six with large corrections by 1 to 22% (about 0.02 eV at most). 400 eV moved three on Si(100) by about 1%. These values haven't been checked against measurements.", "k_mesh": "2×2", "reaction": "O(surface) + 2 HBr(g) → 2 Br(surface) + H₂O(g)", "mean_from_the_starting_surface_eV": {"RPA": -0.61, "RPA+rSE": -0.97}, "doubts": ["rSE may overbind on a metal with an empty d shell: against 13 measured adsorptions on TiO₂ it did so by a mean 29% (0.23 eV), where the plain RPA erred by 8%."]}, "run_times": ["r²SCAN+rVV10 relaxation of the starting surface in our DFT code, with other functionals' single points (128 atoms): 674 s on 16 vCPUs (AMD EPYC).", "r²SCAN+rVV10 relaxations of a gas in our DFT code, with other functionals' single points, 5 runs (2 to 5 atoms): 143 to 800 s each on 8 vCPUs (AMD EPYC, AMD EPYC 9755).", "relaxations with the treatment undone, on the learned potential PET-MAD-S (1.6): 125 s on 16 vCPUs (Intel Xeon 6975P-C).", "HSE06 single points in our DFT code, from r²SCAN+rVV10's states, 2 runs (128 to 130 atoms): 51 to 93 s each on one H100.", "basin hopping on the learned potentials PET-MAD-XS and PET-MAD-S (1.6), 2 runs (130 atoms): 1,259 to 1,553 s each on 16 vCPUs (Intel Xeon).", "r²SCAN+rVV10 relaxations of a coverage's candidates in our DFT code, with other functionals' single points (130 atoms): 7,932 s on 16 vCPUs (AMD EPYC).", "relaxations with a learned potential, and not DFT (130 atoms): 2 s on one shared H100.", "r²SCAN+rVV10 relaxations of the surfaces that products leave behind, in our DFT code, with other functionals' single points (125 atoms): 2,067 s on 16 vCPUs (AMD EPYC 9755).", "the RPA on PBEsol's orbitals, in our DFT code, 5 runs (3 to 130 atoms): 14 to 436 s each on one H100.", "the RPA on PBEsol's orbitals, in our DFT code (2 atoms): 13 s on one H200."]}